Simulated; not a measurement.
{"formula": "Y2MgTe3", "space_group": "R-3c", "property": "plasma frequency and Fermi velocity", "method": {"name": "r²SCAN+rVV10", "program": "The DFT code and BoltzTraP2 26.3.1", "known_error": "In our tests on 28 metals, its plasma frequencies missed the measured ones by 13% in the median and were mostly too high, most of all in the magnets Fe and FeSn, at 1.7 and 2.6 times the measured."}, "notes": ["BoltzTraP2 interpolated the bands from 489 irreducible k-points. The sums over the Fermi surface are at 300 K, without spin–orbit coupling. The plasma frequency is Drude's, unscreened. All electrons are taken to have one mean free path λ, which isn't calculated. Correlations that make electrons heavier are left out."], "structure": {"cell": {"a": 7.673, "c": 20.637}, "sites": [["Y", "12c", 0, 0, 0.1656], ["Mg", "6b", 0, 0, 0], ["Te", "18e", 0.3351, 0, 0.25]], "relaxed_in": "r²SCAN+rVV10", "starting_structure": "a calculated one from the Alexandria database"}, "values": {"plasma_frequency_eV": 2.82, "rms_fermi_velocity_1e5_m_per_s": 4.9, "resistivity_times_mean_free_path_1e-16_ohm_m2": 31.3, "lowest_plasma_frequency_eV": 2.64, "highest_plasma_frequency_eV": 3.15, "resistivity_times_mean_free_path_along_best_axis_1e-16_ohm_m2": 25.9, "resistivity_times_mean_free_path_along_worst_axis_1e-16_ohm_m2": 35.0}, "ground_state": {"method": "r²SCAN+rVV10", "program": "dft", "energy_above_hull_meV_per_atom": 111, "magnetic_order": "none"}, "notes_on_the_results": {"notes": ["The plasma frequency is 2.64 eV in the ab plane and 3.15 along c, with a root mean square of 2.82. On their own k-mesh, these sums have 0.37 states per eV and atom at the Fermi level.", "The resistivity times λ is 35.0 × 10⁻¹⁶ Ω m² in the ab plane and 25.9 along c, with a harmonic mean of 31.3."]}, "run_times": {"this_property": ["r²SCAN+rVV10 single point with band energies, 7 runs (12 atoms, 5×5×5 k-mesh): from 9 s (bands at 32 k-points) to 30 s (bands at 320 k-points) on 16 vCPUs, summing to 2.1 min.", "BoltzTraP2, band interpolation and Boltzmann transport, 4 runs (12 atoms, 4 bands): from 4 s (32 irreducible k-points) to 5 s (489 irreducible k-points) on 4 vCPUs (AMD EPYC), summing to 17 s.", "Together these used 35 vCPU-minutes."]}}